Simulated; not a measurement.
{"defect": "a dangling bond on Ge, backed by three Ge", "passivant": "SH", "place": "0.5 Å into the Ge from interface 2, the lower (001) face of Ge under Al₂O₃", "stack": "Al₂O₃ on Ge(001)", "series": ["one dangling bond's passivants (at H116, a dangling bond on Ge, backed by three Ge) in a stack of Al₂O₃ on Ge(001), by the passivant", "SH on the dangling bonds in a stack of Al₂O₃ on Ge(001)"], "model": "The clean cell has 242 atoms and is 11.4 × 11.4 Å in the plane. It repeats 17 Å of Ge and 13 Å of amorphous Al₂O₃, with no vacuum. The cell is a periodic stack of 17 Å of Ge(001), at its own r²SCAN lattice in the plane, and 13 Å of amorphous Al₂O₃, of about 3.1 g/cm³. The channel's two faces have 25 Ge–O and 4 Ge–H bonds, and 2 Ge–Ge between their own atoms. The film has just enough oxygen to close every shell. The learned potentials NEP89 and PET-MAD melted the film and cooled it over about 140 ps, with restraints that kept the faces' chosen bonds, the layers and a small dipole, and kept it from crystallising. It was chosen from several such quenches for a clean gap and a weak field in the channel, in r²SCAN. r²SCAN made and undid 12 defects in it, to let it settle, and relaxed its atoms and its period. A real interface has many local structures, and this is only one model. ", "method": "Plane-wave PAW DFT in our DFT code, with waves that fade out about a cutoff of 510 eV and end at 561, the one k-point (¼, ¼, ¼) and 0.01 eV of Gaussian smearing. The meta-GGA r²SCAN and the screened hybrid HSE06 each relaxed all the atoms, at a fixed lattice. The learned potential PET-MAD, which knows no charge, relaxed 11 starts of the bare defect and 48 with the passivant, and proposed their forms. Rough neutral single points, and then the relaxed states' orbitals, suggested which charges could be stable with the Fermi level between about -1.6 and 2.5 eV on HSE06's scale below. No charge past ±4 was tried, nor past ±2 in a cell that differs from the clean one only by an O atom or an added H. r²SCAN relaxed the likeliest forms, and any that were built by rule, with the charge +1, 0 or −1 when bare and +1 or 0 with the passivant. In each charge that the passivated one held, it also relaxed any new form among the lowest two that another learned potential found from those forms and 32 or more distortions. For the passivated defect that search had two rounds, whose starts and forms are counted together, repeats included. The second had more and other distortions, and handed up to twice as many forms to r²SCAN. HSE06 relaxed the lowest of them, and further starts. Each charge's lowest state was then solved again with a free spin and a search for lower electronic states. A charge counts only if it stays at the defect, and its periodic images are removed by this study's own solution of Komsa and Pasquarello's model for layered dielectrics. The single points are only of the charges that HSE06 holds. So small a cell can't show a shallow level. A layer's band edges are calculated apart, in the same functional on a k-mesh, and lined up by the potential at its inner atoms. They are the bulk material's, and lack a thin layer's confinement, though a monolayer's are those of the lone sheet. A crystal's have r²SCAN's shift from spin–orbit coupling, which nothing else has, and a glass's lie in the tails of its bands. No energy has vibrations or temperature.", "known_errors": "Against 10 measured activation energies of H₂'s reaction with dangling bonds and of the H's loss, with zero-point terms, HSE06 was 0.35 eV off on average (16% of their size). That missed our marks, but beat predicting no change between like cases. The others' mean misses were: HISS 0.36 eV (17%), r²SCAN 0.39 eV (18%). At the Si and Ge of a channel, its barriers counted from H₂ in the gas were on average 0.33 eV too low (21%), and its energies to free an H atom 0.48 eV too high (18%). Some of the measured barriers count from H₂ dissolved in the oxide, which could move that first error by 0.1 eV (6%) either way. Those are all in Si, SiGe, SiC or SiO₂, and no other material's, passivant's or step's energy was checked. r²SCAN's anharmonic X–H stretches were on average 2.6% from 12 measured ones, some of them on free surfaces. That failed our check, as it did no better between like cases than predicting no change. Against 10 measured levels of dangling bonds at Si and SiC under SiO₂, HSE06 was 0.58 eV off on average (28% of the gap). That failed our check, as it did no better between like cases than predicting no change. On Si its +1/0 levels were on average 0.31 eV too low (28%), and its 0/−1 levels 0.13 eV too high (12%). On SiC those of a C adatom over a second-layer C, which may not be the measured centre, were 2.01 eV too high (62%). Against 46 measured levels of main-group defects in bulk crystals, placed in the middle of such stacks' channels, HSE06 gave a value for 43, and was 0.13 eV off on average (7% of the gap). That missed our marks, but beat predicting no change between like cases. Against 24 measured levels of transition metals placed likewise, HSE06 was 0.18 eV off on average (13% of the gap). That passed our check. Against 9 measured levels in insulators, which are less surely assigned, HSE06 gave a value for 7, and was 0.54 eV off on average (8% of the insulator's calculated gap), mostly too low. That missed our marks, but beat predicting no change between like cases. Against 36 measured valence offsets at insulators, HSE06 was 0.73 eV off on average (36% of their size), mostly too low. That missed our marks, but beat predicting no change between like cases. HSE06's isotropic hyperfine couplings were a median of 22% from 9 measured ones. That missed our marks, but beat predicting no change between like cases. This stack's HSE06 barrier for holes from Ge into amorphous Al₂O₃, as a mean over its interfaces, is 0.90 eV (28%) under one laboratory's measurement. A 4×4 k-mesh moved r²SCAN's formation energies of seven defects by up to 0.03 eV (about 1%) in a stack on Si that is 12 Å wide, and a Si vacancy's by 0.18 eV (about 5%) in one of 11 Å. The search for forms had one round unless the method says two, and it can miss a lower one, above all in a glass. After one round, a harder search put some charge over 0.1 eV lower in r²SCAN in 18 of 70 random defects, by 0.55 eV on average (19% of those formation energies) and up to 1.3. After two, a third round did so in 8 of 50 others, by 0.47 eV on average (23% of those formation energies) and up to 1.0. A state with fewer than two unpaired electrons had our DFT code's light search for lower electronic states, and its standard one lowered none of 180 such states. In 139 defects, VASP's r²SCAN levels on the same structures differed by 0.02 eV on average (0.8% of the first layer's HSE06 gap). In 73 cases drawn at random, a wider search from another seed found a passivated form over 0.1 eV lower in r²SCAN for 21, by up to 3.44 eV (74% of its binding energy). In 69 cases, VASP's r²SCAN binding energy on the same structures differed by 0.03 eV on average (0.5%).", "notes": ["The stack was built round an H atom at this site, so a larger passivant may have less room than one that was there as the insulator grew.", "In each charge the search preferred forms in which the passivant stays as a cap on that atom. One with other bonds can be lower.", "Bare: At a level outside the gap of Ge, one of the two charges would in time give its carrier to those bands. It stays at the defect here, since this thin cell's gap is wider or its own atoms hold it.", "With the passivant: None of the other charges that were tried gave HSE06 a deep level in that range. This cell can't show a shallow level.", "With the passivant: The defect may have further levels in its own layer's wider gap, since a charge whose orbital lies in the bands of Ge can't be kept on it here."], "conventions": "Edges, levels and orbitals count from each functional's own valence edge of Ge, where that layer comes nearest to the bare defect. A built-in field makes that edge vary with depth, which moves any energy that changes the charge. A binding energy is what it takes to remove the passivant, and a reaction energy is negative where passivation gives energy off. A solid element has its r²SCAN structure, a dense k-mesh, and no spin unless it's Cr, Mn, Fe, Co or Ni. An energy at an edge or at mid-gap has the Fermi level there in Ge, and each defect in its lowest held charge. Atoms keep their numbers in the clean stack, added ones follow those, and z runs across the layers. Each near atom is at its periodic image nearest the defect, so a bond may cross the cell's edge. An IAO charge is an atom's charge in our DFT code's intrinsic atomic orbitals.", "band_edges_eV": {"HSE06": {"Ge": {"valence": 0.0, "conduction": 0.67}, "amorphous Al₂O₃": {"valence": -2.26, "conduction": 3.18}}, "HISS": {"Ge": {"valence": 0.0, "conduction": 0.93}, "amorphous Al₂O₃": {"valence": -2.7, "conduction": 3.81}}, "TASK": {"Ge": {"valence": 0.0, "conduction": 0.73}, "amorphous Al₂O₃": {"valence": -1.77, "conduction": 4.34}}, "r²SCAN": {"Ge": {"valence": 0.0, "conduction": 0.26}, "amorphous Al₂O₃": {"valence": -1.65, "conduction": 2.73}}, "G₀W₀ from HSE06, in the bulk crystal, on HSE06's scale, with no like correction to the defect's levels": {"known_error": "G₀W₀'s edges aren't shown to be better than the hybrids'.", "Ge": {"valence": -0.51, "conduction": 0.27}}}, "binding_energy_eV": {"against a free SH radical": {"with both in charge 0": {"HSE06": 1.79, "HISS": 1.9, "r²SCAN": 1.94}, "at the valence edge": {"HSE06": 1.79, "HISS": 1.9, "r²SCAN": 1.81}, "at mid-gap": {"HSE06": 1.53, "HISS": 1.8, "r²SCAN": 1.68}, "at the conduction edge": {"HSE06": 1.2, "HISS": 1.34, "r²SCAN": 1.55}}}, "reaction_energy_at_mid-gap_eV": {"exchanging atoms with orthorhombic S₈ and H₂ molecules": {"HSE06": -0.19, "HISS": -0.57, "r²SCAN": -0.24}, "from H₂S, giving off 1/2 H₂": {"HSE06": 0.24, "HISS": -0.07, "r²SCAN": 0.04}}, "effect on the gap of Ge": {"bare, it has a deep level in the gap; with the passivant, it is neutral across the gap": ["HSE06", "HISS"], "bare, it has the charge −1 across the gap, as a fixed charge or an ionised acceptor; with the passivant, it is neutral across the gap": ["r²SCAN"]}, "lowest_held_charges_as_the_Fermi_level_rises_through_that_gap": {"bare": {"HSE06": ["0", "−1"], "HISS": ["0", "−1"], "TASK": ["0", "−1"], "r²SCAN": ["−1"]}, "passivated": {"HSE06": ["0"], "HISS": ["0"], "r²SCAN": ["0"]}}, "charge_transition_levels_eV": {"bare": {"+1/0": {"HSE06": -0.33, "HISS": -0.2, "TASK": -0.52}, "0/−1": {"HSE06": 0.07, "HISS": 0.36, "TASK": 0.08, "r²SCAN": -0.12}}, "passivated": "No deep level was found."}, "agreement_of_the_functionals": {"spread_of_the_binding_energy_at_mid-gap": "0.27 eV, or 18% of HSE06's binding energy", "all_give_the_reaction_with_the_elements_one_sign": true, "all_give_one_effect_on_the_gap": false}, "bare_at_mid-gap_in_HSE06": [{"charge": "−1", "net_spin_moment_mu_B": 0, "atoms": [{"atom": "Ge6", "bonds_angstrom": {"Ge9": 2.516, "Ge16": 2.516, "Ge3": 2.557}, "bond_angles_degrees": [87.8, 92.8, 95.9], "iao_charge": 0.04, "iao_charge_in_the_clean_stack": 0.11}], "largest_move_of_a_host_atom_angstrom": {"within 5 Å": 0.5, "beyond": 0.06}, "localised_orbitals": [{"eV": -0.29, "spin": "both", "filling": 1.0, "share_on_the_near_atoms": 0.65, "largest_shares": {"Ge6": 0.28, "Ge16": 0.11, "Ge9": 0.05, "Ge24": 0.05}}], "included_correction_for_periodic_images_eV": 0.03}], "passivated_in_HSE06": [{"charge": "0", "net_spin_moment_mu_B": 0, "atoms": [{"atom": "S243", "bonds_angstrom": {"H244": 1.344, "Ge6": 2.207}, "bond_angles_degrees": [94.0], "iao_charge": -0.11}, {"atom": "H244", "bonds_angstrom": {"S243": 1.344}, "iao_charge": 0.14}, {"atom": "Ge6", "bonds_angstrom": {"S243": 2.207, "Ge16": 2.408, "Ge9": 2.442, "Ge3": 2.455}, "bond_angles_degrees": [90.5, 102.7, 102.8, 109.3, 114.4, 135.5], "iao_charge": 0.17, "iao_charge_in_the_clean_stack": 0.11}], "new_bonds_angstrom": {"Ge6–S243": 2.21, "S243–H244": 1.34}, "largest_move_of_a_host_atom_angstrom": {"within 5 Å": 0.25, "beyond": 0.12}, "localised_orbitals": [{"eV": -0.75, "spin": "both", "filling": 1.0, "share_on_the_near_atoms": 0.44, "largest_shares": {"S243": 0.2, "Ge16": 0.08, "Ge6": 0.05, "Ge24": 0.05}}], "included_correction_for_periodic_images_eV": 0.0, "near_atoms_angstrom": {"S243": [-0.07, 0.48, -0.68], "H244": [-0.98, -0.49, -0.48], "Ge6": [1.05, 0.01, 1.17], "Ge16": [-0.74, 0.92, 2.5], "O115": [-0.99, -2.83, -0.21], "O219": [-0.11, -1.52, -2.64], "O137": [2.58, -0.41, -1.74], "Ge7": [-2.08, 2.45, 1.05], "O117": [-2.64, 2.11, -0.66], "Ge3": [2.9, 1.62, 1.1], "Al197": [1.71, -1.66, -2.65], "Ge9": [2.1, -1.98, 2.11], "Al176": [-0.41, -3.22, -1.86], "O113": [3.25, 1.89, -0.6], "Al148": [-1.58, 3.21, -1.64], "Al158": [2.92, 1.35, -2.31], "O139": [0.14, 3.46, -1.95], "O230": [1.47, 1.51, -3.46], "O138": [-1.51, 2.17, -3.17], "Ge5": [-2.11, -3.56, 0.89], "O112": [-4.25, -0.25, -0.68]}}], "hydrogen's_vibrations_in_r²SCAN": {"charge": "0", "stretches_with_only_that_bond's_atoms_moving_per_cm": [{"bond": "S243–H244", "length_angstrom": 1.346, "with_H": {"harmonic": 2638, "anharmonic_fundamental": 2535}, "with_D": {"harmonic": 1894, "anharmonic_fundamental": 1841}}]}, "higher_forms_with_the_passivant": {"charge 0": {"r²SCAN": [{"eV_higher": 0.06, "net_spin_moment_mu_B": 0, "new_bonds_angstrom": {"Ge6–S243": 2.19, "S243–H244": 1.34}}]}}, "charges_tried_and_not_held_with_the_passivant": {"HSE06": {"+1": "a hole lay in the stack's own filled states, wholly or in part"}, "r²SCAN": {"+1": "a hole lay in the stack's own filled states, wholly or in part"}}, "run_times": ["r²SCAN relaxation in our DFT code, 8 runs (241 to 242 atoms): 102 to 469 s each on 16 vCPUs (AMD EPYC).", "search of the defect's forms with the learned potential PET-MAD, 3 runs (241 to 243 atoms): 154 to 398 s each on 16 vCPUs (AMD EPYC, Intel Xeon).", "r²SCAN single point with a search for lower states in our DFT code, 3 runs (241 to 242 atoms): 150 to 241 s each on 16 vCPUs (AMD EPYC).", "r²SCAN rough single points on the proposed forms in our DFT code, 3 runs (241 to 243 atoms): 62 to 159 s each on 16 vCPUs (AMD EPYC, Intel Xeon, Intel Xeon 6975P-C).", "HSE06 relaxation in our DFT code (242 atoms): 231 s on 32 vCPUs (AMD EPYC).", "HSE06 single point with a search for lower states in our DFT code, 2 runs (242 to 243 atoms): 46 to 51 s each on one H100.", "HSE06 relaxation in our DFT code, 3 runs (241 atoms): 23 to 28 s each on one H200.", "HSE06 single point with a search for lower states in our DFT code, 3 runs (241 atoms): 43 to 48 s each on one H200.", "HISS single point with a search for lower states in our DFT code, 4 runs (241 to 242 atoms): 58 to 83 s each on one H200.", "TASK single point with a search for lower states in our DFT code, 4 runs (241 to 242 atoms): 160 to 453 s each on 16 vCPUs (AMD EPYC, Intel Xeon).", "r²SCAN relaxation in our DFT code, 4 runs (243 atoms): 12 to 21 s each on one H100.", "relaxations with a learned potential, and not DFT, 2 runs (243 atoms): 3 to 10 s each on one shared H100.", "r²SCAN single point with a search for lower states in our DFT code (243 atoms): 18 s on one H100.", "HSE06 relaxation in our DFT code, 2 runs (243 atoms): 21 to 42 s each on one H100.", "HISS single point with a search for lower states in our DFT code (243 atoms): 66 s on one H100.", "r²SCAN displacements of hydrogen in our DFT code (243 atoms): 578 s on 16 vCPUs (Intel Xeon 6975P-C)."]}